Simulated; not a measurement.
{"material": "amorphous Y₀.₆La₀.₄O₁.₅ on 4H-SiC", "family": "amorphous insulators on GaN and silicon carbide", "design": {"channel": "4H-SiC", "host": "Y", "guest": "La", "share": 0.4, "nitrogen": 0}, "what": "one cell of amorphous Y₀.₆La₀.₄O₁.₅", "formula": "La15Y23O57", "method": "Quenched from the melt with the learned potential PET-MAD, which also gave the vibrations, and relaxed with its cell in r²SCAN (our DFT code). The gap with vibrations is from one snapshot, so its difference from the gap at rest is noisy. A gap is at Γ. It passes over one filled level for every 20 anions, and up to as many empty ones that are spread over fewer than ten atoms. The optical permittivity is from r²SCAN in VASP.", "check_against_measurements": {"summary": "Barriers for holes were compared with 18 photoemission values from three groups, mostly of simple oxides on GaN. A change of insulator within one group's values was 0.63 eV off, against 1.03 eV for predicting no change, but among the metal oxides alone it was hardly better than predicting no change. Barriers for electrons failed the same check (1.6 eV off, no better than no change), and oxynitrides, the interface's own dipole and the other properties are unchecked.", "properties": {"barrier for holes": {"bar": "missed, with an error in a change of 0.63 eV, where 0.5 was allowed and predicting no change gives 1.03", "least_change_taken_as_resolved": "0.65 eV"}}, "failed": {"barrier for electrons": "an error in a change of 1.63 eV, against a bar of 0.50 and 1.60 for predicting no change"}}, "known_limit": "Against 12 measured cases on GaN and SiC, ten of this method's conduction edges were within about 0.8 eV, as often high as low. MgO's was about 3 eV too low, and that of an oxide of Al and Ti 1.5 eV too high. So a change in the barrier for electrons between insulators was no better than predicting none.", "caveats": ["By our own rule, a cell is partly crystallised if its cations' strongest Bragg peak is over half a perfect crystal's. Glassy ones have 0.15 to 0.4 of it, and some lie between.", "The hybrid's gaps of these glasses can miss those of real films by about 2 eV either way. Silica's is 9.9 eV against a measured 8.9 (Afanas'ev and Stesmans, 2000), and MgO's barriers on GaN are 2.3 eV for holes and 0.1 for electrons, against a measured 1.2 and 2.8 (Supardan and colleagues, 2019)."], "quench_ps": 13.8, "partly_crystallised": false, "density_g_cm3": 5.137, "optical_permittivity_zz": 3.797, "gap_ev": {"r2scan": 3.643, "hse06": 4.629, "dielectric_dependent_pbe0": 5.476, "dielectric_dependent_pbe0_with_vibrations": 5.234}, "cations": {"La": {"anions_around": 6.467, "median_bond_angstrom": 2.461}, "Y": {"anions_around": 5.522, "median_bond_angstrom": 2.262}}, "largest_force_left_ev_angstrom": 0.018, "structure_from_learned_potential": {"lattice_angstrom": [[11.756, 0.0, 0.0], [0.0, 11.756, 0.0], [0.0, 0.0, 11.756]], "sites_fractional": [["O", 0.7552, 0.4871, 0.1569], ["La", 0.0294, 0.1657, 0.1296], ["Y", 0.691, 0.298, 0.2014], ["O", 0.5461, 0.6465, 0.1032], ["Y", 0.4126, 0.4419, 0.4302], ["Y", 0.0896, 0.1613, 0.6252], ["O", 0.5475, 0.7664, 0.3462], ["O", 0.0979, 0.7434, 0.6159], ["La", 0.9423, 0.4497, 0.2619], ["O", 0.5179, 0.2018, 0.1454], ["Y", 0.0985, 0.6776, 0.0287], ["Y", 0.3815, 0.047, 0.1448], ["Y", 0.0554, 0.412, 0.9271], ["O", 0.572, 0.3833, 0.3319], ["O", 0.276, 0.6377, 0.067], ["Y", 0.6693, 0.6457, 0.242], ["O", 0.3431, 0.7787, 0.5642], ["La", 0.5064, 0.1782, 0.366], ["Y", 0.904, 0.3657, 0.6827], ["O", 0.2061, 0.0733, 0.2205], ["O", 0.6232, 0.8736, 0.7516], ["O", 0.3995, 0.7553, 0.8056], ["O", 0.8242, 0.0719, 0.7789], ["O", 0.0869, 0.791, 0.8733], ["La", 0.3992, 0.7461, 0.1955], ["O", 0.4906, 0.2889, 0.546], ["Y", 0.4763, 0.2659, 0.9766], ["Y", 0.6922, 0.4287, 0.4638], ["La", 0.437, 0.6004, 0.94], ["O", 0.8148, 0.9797, 0.5095], ["O", 0.8461, 0.2573, 0.0984], ["Y", 0.2546, 0.4096, 0.7025], ["O", 0.1546, 0.2733, 0.012], ["La", 0.4735, 0.9462, 0.8678], ["La", 0.9044, 0.6625, 0.4874], ["O", 0.7656, 0.8017, 0.2268], ["La", 0.2194, 0.1541, 0.8691], ["O", 0.412, 0.8904, 0.0528], ["O", 0.6435, 0.5876, 0.8419], ["La", 0.6746, 0.9313, 0.3516], ["O", 0.4851, 0.9871, 0.2842], ["O", 0.8849, 0.3452, 0.8691], ["O", 0.7313, 0.3541, 0.6312], ["O", 0.3762, 0.109, 0.9694], ["Y", 0.0155, 0.6502, 0.7604], ["Y", 0.883, 0.8885, 0.1155], ["O", 0.323, 0.0144, 0.7498], ["O", 0.035, 0.5603, 0.3923], ["O", 0.8179, 0.8336, 0.9469], ["O", 0.9196, 0.5417, 0.642], ["O", 0.5507, 0.5228, 0.551], ["Y", 0.1043, 0.9209, 0.294], ["O", 0.8818, 0.7994, 0.7029], ["Y", 0.2061, 0.1905, 0.382], ["La", 0.2311, 0.8387, 0.7303], ["O", 0.0753, 0.4958, 0.1025], ["O", 0.5567, 0.0113, 0.516], ["O", 0.6957, 0.1315, 0.3117], ["O", 0.0177, 0.8108, 0.4142], ["O", 0.3972, 0.4206, 0.0232], ["O", 0.8097, 0.3327, 0.3492], ["O", 0.7742, 0.5738, 0.3843], ["O", 0.3314, 0.3087, 0.3189], ["La", 0.7631, 0.4878, 0.9643], ["Y", 0.4419, 0.64, 0.6444], ["O", 0.3305, 0.5661, 0.3103], ["La", 0.5627, 0.3677, 0.7199], ["La", 0.2007, 0.6691, 0.4443], ["La", 0.8853, 0.1525, 0.3947], ["O", 0.4159, 0.4993, 0.7645], ["Y", 0.4093, 0.905, 0.4406], ["O", 0.6502, 0.3105, 0.9282], ["O", 0.3405, 0.0775, 0.4602], ["O", 0.048, 0.2707, 0.2983], ["Y", 0.8041, 0.1891, 0.9238], ["O", 0.9395, 0.5818, 0.9227], ["O", 0.0742, 0.0521, 0.4633], ["Y", 0.7354, 0.7481, 0.8106], ["O", 0.075, 0.9962, 0.7163], ["O", 0.9383, 0.0481, 0.9915], ["O", 0.0457, 0.809, 0.1449], ["Y", 0.4049, 0.1433, 0.6312], ["O", 0.3021, 0.5316, 0.5614], ["O", 0.1502, 0.5261, 0.8146], ["La", 0.2663, 0.4429, 0.1628], ["O", 0.2679, 0.8302, 0.3315], ["O", 0.9465, 0.2413, 0.5599], ["Y", 0.9424, 0.9364, 0.8426], ["O", 0.9439, 0.0175, 0.2417], ["O", 0.3575, 0.2687, 0.7864], ["Y", 0.9832, 0.9109, 0.5636], ["O", 0.2353, 0.2565, 0.5696], ["O", 0.5553, 0.1207, 0.751], ["Y", 0.6858, 0.0208, 0.6583], ["O", 0.0967, 0.2938, 0.7658]]}, "structure_after_r2scan": {"lattice_angstrom": [[11.842, 0.108, -0.104], [0.108, 11.547, -0.044], [-0.104, -0.044, 11.918]], "sites_fractional": [["O", 0.756, 0.4909, 0.1579], ["La", 0.032, 0.1667, 0.1286], ["Y", 0.6906, 0.2987, 0.2035], ["O", 0.5375, 0.6389, 0.1101], ["Y", 0.4133, 0.4435, 0.4308], ["Y", 0.0934, 0.1614, 0.6228], ["O", 0.5468, 0.7663, 0.3452], ["O", 0.0949, 0.7391, 0.6157], ["La", 0.9429, 0.4503, 0.2601], ["O", 0.5206, 0.2021, 0.143], ["Y", 0.0972, 0.6784, 0.0268], ["Y", 0.3813, 0.0486, 0.1438], ["Y", 0.0573, 0.4119, 0.9238], ["O", 0.5728, 0.384, 0.3356], ["O", 0.2743, 0.6361, 0.0662], ["Y", 0.6679, 0.6485, 0.2401], ["O", 0.3418, 0.7801, 0.5654], ["La", 0.506, 0.1788, 0.3679], ["Y", 0.8997, 0.3602, 0.6856], ["O", 0.2055, 0.0721, 0.2204], ["O", 0.626, 0.879, 0.7568], ["O", 0.3987, 0.7552, 0.807], ["O", 0.8243, 0.0759, 0.7793], ["O", 0.0885, 0.7924, 0.8719], ["La", 0.3937, 0.7436, 0.1974], ["O", 0.482, 0.2887, 0.5454], ["Y", 0.4797, 0.2637, 0.975], ["Y", 0.6938, 0.4347, 0.4643], ["La", 0.4367, 0.5978, 0.9416], ["O", 0.8141, 0.9807, 0.5094], ["O", 0.8446, 0.2594, 0.1007], ["Y", 0.2557, 0.4097, 0.7013], ["O", 0.1557, 0.2718, 0.0111], ["La", 0.472, 0.9383, 0.8712], ["La", 0.908, 0.6597, 0.4896], ["O", 0.76, 0.8077, 0.2191], ["La", 0.2221, 0.1537, 0.8677], ["O", 0.4125, 0.8881, 0.0535], ["O", 0.6457, 0.5943, 0.8533], ["La", 0.675, 0.9309, 0.3532], ["O", 0.4815, 0.9888, 0.2848], ["O", 0.8876, 0.3417, 0.8706], ["O", 0.7304, 0.3493, 0.6263], ["O", 0.381, 0.1062, 0.9687], ["Y", 0.0153, 0.6501, 0.76], ["Y", 0.8813, 0.892, 0.1143], ["O", 0.3256, 0.0117, 0.7487], ["O", 0.0355, 0.556, 0.3955], ["O", 0.8231, 0.8363, 0.9449], ["O", 0.9147, 0.5392, 0.6462], ["O", 0.5508, 0.526, 0.5495], ["Y", 0.1025, 0.92, 0.2952], ["O", 0.8831, 0.8031, 0.7047], ["Y", 0.2063, 0.1914, 0.382], ["La", 0.2292, 0.8372, 0.7279], ["O", 0.0742, 0.4949, 0.1011], ["O", 0.5561, 0.0086, 0.5175], ["O", 0.6954, 0.1319, 0.3132], ["O", 0.0186, 0.8106, 0.4146], ["O", 0.3941, 0.4168, 0.0212], ["O", 0.8098, 0.3369, 0.3482], ["O", 0.7716, 0.5818, 0.386], ["O", 0.3323, 0.3059, 0.3188], ["La", 0.7661, 0.4874, 0.9675], ["Y", 0.4413, 0.6382, 0.647], ["O", 0.3251, 0.5651, 0.3111], ["La", 0.5655, 0.3569, 0.7173], ["La", 0.1998, 0.6686, 0.4448], ["La", 0.8868, 0.154, 0.3933], ["O", 0.4196, 0.4962, 0.7645], ["Y", 0.4105, 0.9016, 0.4402], ["O", 0.651, 0.3122, 0.9287], ["O", 0.3398, 0.0764, 0.4598], ["O", 0.0479, 0.2711, 0.297], ["Y", 0.8048, 0.1888, 0.9271], ["O", 0.941, 0.583, 0.9186], ["O", 0.0751, 0.0512, 0.4628], ["Y", 0.7406, 0.7491, 0.8108], ["O", 0.0747, 0.9958, 0.7149], ["O", 0.9379, 0.049, 0.9922], ["O", 0.0437, 0.8095, 0.1443], ["Y", 0.4021, 0.1406, 0.6289], ["O", 0.3046, 0.5314, 0.5624], ["O", 0.1521, 0.5262, 0.8149], ["La", 0.2665, 0.4406, 0.1603], ["O", 0.2666, 0.8284, 0.3337], ["O", 0.9484, 0.2407, 0.56], ["Y", 0.9452, 0.9381, 0.8422], ["O", 0.9448, 0.0204, 0.2402], ["O", 0.3541, 0.2654, 0.784], ["Y", 0.9825, 0.912, 0.563], ["O", 0.2336, 0.2586, 0.5671], ["O", 0.5598, 0.137, 0.7425], ["Y", 0.6861, 0.0241, 0.659], ["O", 0.0976, 0.2937, 0.7638]]}, "run_times": ["r²SCAN and HSE06 on the channel's crystal in our DFT code (8 atoms): 8 s on 16 vCPUs (Intel Xeon).", "melt, quench and vibrations of the glass with PET-MAD, 6 runs (95 atoms): 1,734 to 2,114 s each on 4 vCPUs (AMD EPYC).", "r²SCAN relaxation of the glass in our DFT code, 6 runs (95 atoms): 116 to 530 s each on 16 vCPUs (AMD EPYC, Intel Xeon).", "levels of the glass in our DFT code, once with HSE06 and twice with dielectric-dependent PBE0, 6 runs (95 atoms): 254 to 1,457 s each on 16 vCPUs (AMD EPYC, Intel Xeon).", "melt and quench of the insulator on the channel with PET-MAD, 10 runs (270 atoms): 1,200 to 3,669 s each on 16 vCPUs (AMD EPYC).", "r²SCAN relaxation of the stack in our DFT code, 10 runs (366 atoms): 205 to 463 s each on 16 vCPUs (AMD EPYC, Intel Xeon)."]}